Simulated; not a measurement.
{"formula": "KSrNpO4", "space_group": "I4mm", "property": "Bader charges", "method": {"name": "r²SCAN+U (U = 1 eV on Np), with Bader's analysis of the density", "program": "our DFT code", "known_error": "In our tests on over 100 crystals, our DFT code's and VASP's mean charges of an element differed by 0.01 e in the median, and by about 0.3 e at most, in perchlorates, where our DFT code's match a calculation with all the electrons."}, "notes": ["Sites are numbered by element in the order of the structure's list, and are given only where an element's atoms differ by 0.05 e or more.", "A Bader charge is not an oxidation state: in a salt it's usually smaller, and in an alloy it also counts how the atoms share the space.", "Our own script averages the atoms' charges, and gives any maximum of the density on a bond between two like atoms of a non-metal or metalloid to those atoms.", "The values leave out spin–orbit coupling.", "The remaining notes are on the crystal's structure and ground state.", "The ground state's moments on neptunium are the spins alone, without the orbital moments that spin–orbit coupling brings. The real moments on neptunium, and their order, may be quite different, or they may vanish.", "With spin–orbit coupling a gap in r²SCAN+U is usually too narrow, so it needn't be nearer the real one than the gap without.", "r²SCAN+U can choose the wrong magnetic order, or give one to a crystal that really has none."], "caution": "The crystal's structure or ground state is in some doubt; see the notes after the results.", "values": {"mean_charges_e": {"K": 0.84, "Sr": 1.64, "Np": 2.63, "O": -1.28}, "charges_of_unlike_sites_e": {"O1": -1.25, "O2": -1.22, "O3": -1.32}, "mean_basin_volumes_Å3": {"K": 19.3, "Sr": 19.2, "Np": 14.8, "O": 17.1}}, "structure": {"cell": {"a": 4.393, "c": 12.597}, "sites": [["K", "2a", 0, 0, 0], ["Sr", "2a", 0, 0, 0.2873], ["Np", "2a", 0, 0, 0.6423], ["O", "2a", 0, 0, 0.4819], ["O", "2a", 0, 0, 0.801], ["O", "4b", 0, 0.5, 0.158]], "relaxed_in": "r²SCAN+U (U = 1 eV on Np)", "starting_structure": "a calculated one from the Alexandria database"}, "ground_state": {"method": "r²SCAN+U", "program": "our DFT code", "energy_above_hull_meV_per_atom": 52, "magnetic_order": "antiferromagnetic"}, "notes_on_the_results": {"notes": ["The remaining notes are on the crystal's structure and ground state.", "An order of the f orbitals strains the crystal by up to 0.2% and shifts atoms by up to 0.09 Å, which is averaged out in the structure that is given."]}, "run_times": {"this_property": ["Our DFT code, r²SCAN+U single point with Bader charges (14 atoms, 144 k-points, spin-polarised): 14 s on 16 vCPUs (AMD EPYC)."]}}